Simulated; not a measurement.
{"formula": "TiPdZn6", "space_group": "Amm2", "property": "relaxed structure and formation energy", "method": {"name": "r²SCAN", "program": "dft", "known_error": "On alloys and other crystals with few anions or none in our tests, it missed measured formation enthalpies by 0.05 eV per atom and volumes by 1.5% on average. Its competing phases and elements may have used any of our builds. Put on one zero, their energies agreed within 0.13 meV per atom in nine of ten, but about one magnetic run in fifty ended in another state."}, "notes": ["A learned potential took the relaxation's first steps, and DFT finished it. No distortion of lower symmetry was looked for, except any that an order of spins or orbitals brings, so the crystal may be unstable against one.", "The hull is built from a list of measured and predicted phases of these elements, in the same method. Most of those were relaxed by a learned potential and then loosely by DFT, which in a few left the potential's cell as it was.", "In our tests the cohesive energies of 22 transition metals missed by 0.4 eV per atom on average, and a compound carries its elements' errors in proportion.", "The states at the Fermi level are averaged over about 0.1 eV.", "A label such as Zn1 counts that element's sites, in the structure's order.", "The formation energy is relative to ω-Ti (lower in r²SCAN than its usual form), fcc Pd (ferromagnetic in r²SCAN, unlike the real metal; the moments lower that metal by about 10 meV per Pd atom) and hcp Zn.", "r²SCAN can give a metal moments that are too large, or that the real one lacks, and can choose the wrong order."], "values": {"formation_energy_eV_per_atom": -0.227, "energy_above_hull_meV_per_atom": 80, "cohesive_energy_eV_per_atom": 2.43, "band_gap_eV": 0.0, "states_at_fermi_level_per_eV_per_atom": 0.33, "unenhanced_sommerfeld_coefficient_mJ_per_K2_per_mol_of_atoms": 0.79, "density_g_per_cm3": 7.92, "volume_Å3_per_atom": 14.33, "magnetic_order": "antiferromagnetic", "kind_of_order_is_decided_in_this_method": true, "net_moment_μB_per_formula_unit": 0.0, "dimensions_of_bonding": 3, "is_polar": true, "nearest_neighbours_Å": {"Zn–Zn": 2.61, "Pd–Zn": 2.68, "Ti–Zn": 2.68}, "neighbours": {"Ti": "12 Zn at 2.68 to 2.96 Å", "Pd": "12 Zn at 2.68 to 2.96 Å", "Zn1": "8 Zn (4 at 2.61, 2 at 2.71 and 2 at 2.76 Å), 2 Pd at 2.73 Å and 2 Ti at 2.96 Å [anticuboctahedron]", "Zn2": "8 Zn (4 at 2.61, 2 at 2.66 and 2 at 2.81 Å), 2 Ti at 2.72 Å and 2 Pd at 2.96 Å [anticuboctahedron]", "Zn3": "7 Zn at 2.61 to 2.76 Å, 2 Ti at 2.68 and 2.80 Å and 2 Pd at 2.70 Å", "Zn4": "7 Zn at 2.61 to 2.81 Å, 2 Pd at 2.68 and 2.79 Å and 2 Ti at 2.68 Å"}, "shortest_distances_of_other_pairs_Å": {"Ti–Pd": 3.34}, "lowest_mixture_of_other_formulas": [{"formula": "TiZn2", "space_group": "P6_3/mmc", "share_of_atoms": 0.375, "formation_energy_eV_per_atom": -0.29, "structure_is_from": "the Materials Project"}, {"formula": "Pd2Zn11", "space_group": "I-43m", "share_of_atoms": 0.325, "formation_energy_eV_per_atom": -0.261, "structure_is_by_analogy": true}, {"formula": "PdZn3", "space_group": "I4/mmm", "share_of_atoms": 0.3, "formation_energy_eV_per_atom": -0.376, "structure_is_from": "the Materials Project"}], "energy_above_that_mixture_meV_per_atom": 80}, "structure": {"cell": {"a": 4.232, "b": 5.889, "c": 9.203}, "sites": [["Ti", "2a", 0, 0, 0], ["Pd", "2b", 0.5, 0, 0.2806], ["Zn", "2a", 0, 0, 0.4684], ["Zn", "2b", 0.5, 0, 0.8146], ["Zn", "4d", 0, 0.2245, 0.7321], ["Zn", "4e", 0.5, 0.2289, 0.5462]], "relaxed_in": "r²SCAN", "before_relaxation": {"source": "a calculated one from the Alexandria database", "space_group": "Amm2", "cell": {"a": 4.299, "b": 5.922, "c": 9.335}, "sites": [["Ti", "2a", 0, 0, 0], ["Pd", "2b", 0.5, 0, 0.2856], ["Zn", "2a", 0, 0, 0.4729], ["Zn", "2b", 0.5, 0, 0.8183], ["Zn", "4d", 0, 0.2267, 0.7346], ["Zn", "4e", 0.5, 0.2322, 0.5504]]}}, "notes_on_the_results": {"notes": ["Another structure of this formula, one from Alexandria in space group P4/mmm, lies 70 meV per atom below the crystal. That structure has a formation energy of −0.297 eV per atom and 14.2 Å³ per atom, and is listed with 8 atoms in its primitive cell. On its own mesh of k-points, that structure's gap is zero in r²SCAN."]}, "run_times": {"relaxation_and_ground_state": ["The learned potential PET-MAD, first guess at the structure, which DFT may not use (8 atoms): 9 s on 4 vCPUs (AMD EPYC).", "r²SCAN single point, 6 runs (8 atoms): from 16 s (288 k-points, light settings) to 40 s (288 k-points, spin-polarised, light settings) on 4 vCPUs (Intel Xeon), summing to 3.1 min.", "r²SCAN single point, 9 runs (spin-polarised): from 17 s (16 atoms, 144 k-points, light settings) to 1.7 min (16 atoms, 384 k-points) on 16 vCPUs (Intel Xeon), summing to 6.7 min.", "r²SCAN relaxation, 3 runs (spin-polarised): from 10 s (8 atoms, 336 k-points, 5 steps) to 3.9 min (16 atoms, 384 k-points, 6 steps) on 16 vCPUs, summing to 5.2 min.", "r²SCAN single point with band energies (16 atoms, 384 k-points, bands at 303 k-points, spin-polarised): 3.5 min on 16 vCPUs (Intel Xeon).", "Together these used 4.3 vCPU-hours."]}}